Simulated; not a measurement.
{"formula": "Ag2Zr3OF12", "space_group": "R-3m", "property": "large polarons", "method": {"name": "r²SCAN, by Fröhlich's model and Feynman's solution of it, from the band masses, the Born charges and the vibrations at Γ", "program": "dft", "known_error": "In our tests on six simple semiconductors and halides, the electrons' coupling lay within 20% of the value that follows from measurements in five (listed by Devreese, arXiv:cond-mat/0004497) and was half of it in CuCl (whose measured phonon we took from memory), and holes, edges of d or f bands and compounds of Pb, Bi or Po weren't tested."}, "notes": ["Masses are in electron masses, at the polar phonons' energy from each band edge, and α is the Fröhlich coupling. The model leaves out short-range forces, which can trap a carrier whatever its α.", "Here k is in the reciprocal vectors of the cell that is given.", "The remaining notes are on the crystal's structure and ground state.", "r²SCAN puts Cu's and Ag's filled d levels too high, so such a compound's gap is typically 1 to 2 eV too narrow, and can close."], "caution": "Some of these results are doubtful; see the notes after them.", "structure": {"cell": {"a": 7.655, "c": 26.946}, "sites": [["Ag", "3a", 0, 0, 0], ["Ag", "3b", 0, 0, 0.5], ["Ag", "6c", 0, 0, 0.1328], ["Zr", "18h", 0.1515, 0.8485, 0.2665], ["O", "6c", 0, 0, 0.2831], ["F", "18f", 0.3466, 0, 0], ["F", "18h", 0.1119, 0.8881, 0.5868], ["F", "18h", 0.1425, 0.8575, 0.1931], ["F", "18h", 0.1605, 0.8395, 0.9179]], "relaxed_in": "r²SCAN", "starting_structure": "a guess, made by putting other elements into another crystal's structure, and relaxing or resizing it with learned potentials"}, "values": {"electron_frohlich_coupling": null, "electron_polaron_binding_meV": null, "electron_polaron_mass_m_e": null, "hole_frohlich_coupling": null, "hole_polaron_binding_meV": null, "hole_polaron_mass_m_e": null, "mean_longitudinal_polar_phonon_meV": null}, "ground_state": {"method": "r²SCAN", "program": "dft", "energy_above_hull_meV_per_atom": 0, "magnetic_order": "none"}, "notes_on_the_results": {"notes": ["A polar vibration is so soft that the coupling depends on small errors in the forces. The lowest polar one lies at 5 cm⁻¹, and its kinetic energy is 92% Ag. Adding (2.5 meV)² to the square of each vibration's energy changes the coupling by more than our limit of 8%.", "ε∞ is 2.91 and ε₀ is too large to be sure of, and 1/ε∞ − 1/ε₀, as a mean over directions, is 0.296. The longitudinal polar modes that screen most lie between 1 and 84 meV. One mean stands for them only roughly. Of all this, only ε∞ counts as a value.", "Electrons, at Γ: the conductivity mass is 0.87, and α uses ⟨√m⟩² = 0.88. Summed over the polar modes, α is 8.08, and with a mean phonon of 26 meV the length √(ħ/2mω) is 12.9 Å. The polaron is bound by 256 meV, and its mass is 35. The polaron's binding and mass are unsure, since so strongly coupled a carrier may well trap itself and hop, which a large polaron's model doesn't describe. None of these numbers for the electrons counts as a value, since they rest on that soft vibration.", "Holes, at the zone-boundary point k = (0, 0.5, 1): the conductivity mass is 9.3, and α uses ⟨√m⟩² = 12. Summed over the polar modes, α is 32.57, and with a mean phonon of 24 meV the length √(ħ/2mω) is 3.6 Å. The polaron is bound by 2800 meV, and its mass is 380000. With the band's anisotropy, the coupling is taken to add to the polaron's mass as α = 38.13 would in a round band. By direction and band, the masses run from about 4.8 to 53 or more, so one mass stands for them only roughly. The polaron's binding and mass are unsure, since so strongly coupled a carrier may well trap itself and hop, which a large polaron's model doesn't describe. None of these numbers for the holes counts as a value, since they rest on that soft vibration.", "The lowest vibration at Γ, at 5 cm⁻¹, is too near zero to tell whether the crystal would distort."]}, "run_times": {"this_property": ["r²SCAN DFPT Γ-point phonons, permittivity and Born charges with their ground state (36 atoms, 25 k-points, further k-points of its own for the field's response): 2.4 min on 16 vCPUs (Intel Xeon).", "r²SCAN single point with band energies, 2 runs (36 atoms, 25 k-points): 34 s (bands at 56 k-points) and 36 s (bands at 98 k-points) on 16 vCPUs (Intel Xeon).", "Together these used 57 vCPU-minutes."]}}